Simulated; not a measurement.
{"formula": "Ag5SbS4", "space_group": "Cmc2_1", "property": "surface energy and band edges", "of": {"face": "(0 0 1)", "terminations": ["Sb, with Ag at 0.57 Å beneath it as cut", "Ag2S, with 2 Ag at 1.68 Å beneath it as cut"]}, "method": {"name": "r²SCAN on a slab", "program": "dft"}, "notes": ["The cut breaks 10.4 Ag–S (2.48 to 3.00 Å) bonds per nm², besides 4.1 Ag–Ag (3.02 Å) and 4.1 Ag–S (3.10 Å) contacts, for the two new faces together.", "The slab's two sides differ, so its energy and stress are their means, and any pair of numbers is in the order of the terminations.", "The slab is bare and stoichiometric. A learned potential (PET-OMat) chose its cut.", "The values leave out spin–orbit coupling.", "The remaining notes are on the crystal's structure and ground state.", "r²SCAN puts Cu's and Ag's filled d levels too high, so such a compound's gap is typically 0.6 to 1.1 eV too narrow, and can close."], "caution": "Some of these results are doubtful; see the notes after them.", "structure": {"cell": {"a": 7.79, "b": 12.387, "c": 8.811}, "sites": [["Ag", "4a", 0, 0.1426, 0], ["Ag", "8b", 0.1927, 0.0592, 0.3485], ["Ag", "8b", 0.1845, 0.3776, 0.161], ["Sb", "4a", 0, 0.3267, 0.5645], ["S", "4a", 0, 0.0254, 0.6522], ["S", "4a", 0, 0.4843, 0.9713], ["S", "8b", 0.2318, 0.2659, 0.3974]], "relaxed_in": "r²SCAN", "starting_structure": "a measured one from the Crystallography Open Database", "slab": {"atoms": 60, "thickness_A": 26.4, "surface_cell": {"a": 7.32, "b": 7.32, "gamma": 115.7}}}, "values": {"mean_surface_energy_J_per_m2": null, "ionisation_energy_eV": null, "electron_affinity_eV": null}, "ground_state": {"method": "r²SCAN", "program": "dft", "energy_above_hull_meV_per_atom": 8, "magnetic_order": "none"}, "notes_on_the_results": {"notes": ["As cut, the slab has an electric field inside, from a polar cut or from charge that passes between its sides, and it wasn't relaxed. Another termination of this face needn't have one. Such a field tilts a slab's levels, and makes its energy depend on its thickness. So its figures are unreliable, and none is given as a value."], "on_the_method": {"known_error": "None applies, since it gives no value."}}, "run_times": {"this_property": ["The learned potential PET-OMat, first guess at the structure, which DFT may not use (20 atoms): 7 s on 4 vCPUs (Intel Xeon).", "The learned potential PET-OMat, screening and relaxations of candidate slabs, 4 runs (at most 128 atoms): from 2.4 min (1 face) to 12 min (15 faces) on 16 vCPUs (AMD EPYC), summing to 21 min.", "r²SCAN relaxation in a fixed cell, 6 runs (cell with vacuum): from 38 s (40 atoms, 6 k-points, 6 steps) to 1.7 min (60 atoms, 6 k-points, 8 steps) on 16 vCPUs (AMD EPYC), summing to 6.1 min.", "r²SCAN single point, 13 runs: from 18 s (40 atoms, 9 k-points, cell with vacuum) to 6.8 min (120 atoms, 20 k-points, cell with vacuum) on 16 vCPUs (AMD EPYC), summing to 20 min.", "r²SCAN single point, 7 runs: from 18 s (20 atoms, 3×3×3 k-mesh) to 47 s (40 atoms, 4 k-points, cell with vacuum) on 4 vCPUs (AMD EPYC), summing to 4.1 min.", "r²SCAN single point with band energies, 3 runs (cell with vacuum): from 94 s (60 atoms, 6 k-points, bands at 17 k-points) to 3.6 min (100 atoms, 6 k-points, bands at 14 k-points) on 16 vCPUs (AMD EPYC), summing to 6.9 min.", "r²SCAN single point with band energies, 2 runs (20 atoms, bands at 1 k-point): 19 s (3×3×3 k-mesh) and 24 s (45 k-points) on 4 vCPUs (AMD EPYC).", "HSE06 single point with band energies (20 atoms, 45 k-points, bands at 1 k-point): 64 s on 16 vCPUs (AMD EPYC).", "HSE06 single point, 2 runs (cell with vacuum): 86 s (40 atoms, 4 k-points) and 1.8 min (60 atoms, 2 k-points) on 16 vCPUs (AMD EPYC).", "Together these used 16 vCPU-hours.", "These runs were for 6 cuts of its faces together."]}}